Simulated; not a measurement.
{"formula": "La3SnN2", "space_group": "Pmmn", "property": "plasma frequency and Fermi velocity", "method": {"name": "r²SCAN+rVV10", "program": "The DFT code and BoltzTraP2 26.3.1", "known_error": "In our tests on 28 metals, its plasma frequencies missed the measured ones by 13% in the median and were mostly too high, most of all in the magnets Fe and FeSn, at 1.7 and 2.6 times the measured."}, "notes": ["BoltzTraP2 interpolated the bands from 324 irreducible k-points. The sums over the Fermi surface are at 300 K, without spin–orbit coupling. The plasma frequency is Drude's, unscreened. All electrons are taken to have one mean free path λ, which isn't calculated. Correlations that make electrons heavier are left out."], "values": {"plasma_frequency_eV": 2.27, "rms_fermi_velocity_1e5_m_per_s": 2.86, "resistivity_times_mean_free_path_1e-16_ohm_m2": 33.3, "lowest_plasma_frequency_eV": 1.06, "highest_plasma_frequency_eV": 3.39, "resistivity_times_mean_free_path_along_best_axis_1e-16_ohm_m2": 16.8, "resistivity_times_mean_free_path_along_worst_axis_1e-16_ohm_m2": 91.9}, "structure": {"origin_choice": 2, "cell": {"a": 4.149, "b": 12.764, "c": 5.634}, "sites": [["La", "2a", 0.25, 0.25, 0.2093], ["La", "4e", 0.25, 0.0242, 0.753], ["Sn", "2b", 0.25, 0.75, 0.3239], ["N", "4e", 0.25, 0.0624, 0.1623]], "relaxed_in": "r²SCAN+rVV10", "starting_structure": "a calculated one from the Alexandria database"}, "ground_state": {"method": "r²SCAN+rVV10", "program": "dft", "energy_above_hull_meV_per_atom": 48, "magnetic_order": "none"}, "notes_on_the_results": {"notes": ["The plasma frequency is 3.39 eV along a, 1.69 along c and 1.06 along b, with a root mean square of 2.27. On their own k-mesh, these sums have 0.60 states per eV and atom at the Fermi level.", "The resistivity times λ is 16.8 × 10⁻¹⁶ Ω m² along a, 51.2 along c and 91.9 along b, with a harmonic mean of 33.3."]}, "run_times": {"this_property": ["r²SCAN+rVV10 single point with band energies, 5 runs (12 atoms, 140 k-points): from 12 s (bands at 56 k-points) to 27 s (bands at 320 k-points) on 16 vCPUs (AMD EPYC), summing to 98 s.", "BoltzTraP2, band interpolation and Boltzmann transport, 3 runs (12 atoms, 6 bands): from 4 s (56 irreducible k-points) to 4 s (324 irreducible k-points) on 4 vCPUs (AMD EPYC), summing to 12 s.", "Together these used 27 vCPU-minutes."]}}